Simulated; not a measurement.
{"formula": "ZnSe", "space_group": "F-43m", "property": "point defect", "of": {"defect": "Zn on Se's site"}, "method": {"name": "r²SCAN supercell at one k-point, searched from several starting structures in PBEsol, corrected for its size, and set against HSE06's band edges, with the energies of the states that are stable or nearly so from a larger supercell of 128 atoms", "program": "VASP 6.6.1, with our DFT code for the band edges and the permittivity, and pydefect 0.10.1 for the correction", "known_error": "This sort of defect wasn't checked systematically, but donors' levels deeper than 0.1 eV were 0.4 eV from measured ones on average, and anion vacancies' 0.6 eV; formation energies were 0.5 eV off for Schottky and Frenkel pairs, nearly all in halides, and a like calculation of neutral oxygen vacancies was 0.8 eV off; those tests had no larger supercell."}, "notes": ["The remaining notes are on the crystal's structure and ground state.", "The gap in r²SCAN is typically 20 to 30% too narrow, by our tests."], "caution": "Some of these results are doubtful; see the notes after them.", "values": {"host_band_gap_eV": 2.42, "stable_charges": [2, 1, 0, -1], "transition_levels": [{"charges": "+2/+1", "above_valence_band_eV": 1.23, "below_conduction_band_eV": 1.18}, {"charges": "+1/0", "above_valence_band_eV": 1.53, "below_conduction_band_eV": 0.89}, {"charges": "0/-1", "above_valence_band_eV": 2.13, "below_conduction_band_eV": 0.29}], "formation_energy_with_fermi_level_at_valence_band_top_eV": {"+2": 0.13, "+1": 1.36, "0": 2.89, "-1": 5.02, "-2": 7.75}, "formation_energy_with_fermi_level_in_mid_gap_eV": 2.54, "growth_for_these_energies": {"favours_the_defect": "most", "chemical_potentials_from_elements_at_0_K_eV": {"Zn": 0.0, "Se": -1.7}, "in_equilibrium_with": ["elemental Zn"]}, "opposite_growth": {"chemical_potentials_from_elements_at_0_K_eV": {"Zn": -1.7, "Se": 0.0}, "in_equilibrium_with": ["elemental Se"], "adds_to_formation_energy_eV": 3.4}, "unpaired_electrons": {"+2": 0, "+1": 1, "0": 0, "-1": 1}, "capture_of_a_carrier": {"charge_before": 1, "captures": "hole", "zero_phonon_line_eV": 1.23, "relaxation_energy_eV": 0.55, "mean_phonon_energy_meV": 18, "huang_rhys_factor": 31.0, "classical_barrier_to_nonradiative_capture_eV": 0.21, "emission_peak_if_radiative_eV": 0.69, "emission_width_at_300_K_eV": 0.4}}, "structure": {"cell": {"a": 5.666}, "sites": [["Zn", "4a", 0, 0, 0], ["Se", "4c", 0.25, 0.25, 0.25]], "relaxed_in": "r²SCAN", "starting_structure": "a measured one from the Crystallography Open Database"}, "ground_state": {"method": "r²SCAN", "program": "our DFT code", "energy_above_hull_meV_per_atom": 0, "magnetic_order": "none"}, "notes_on_the_results": {"notes": ["Charges from +2 to −4 were calculated, in a supercell of 54 atoms whose images lie 12.0 Å apart. There, at one mean-value k-point, away from Γ, VASP relaxed 20 defect structures with PBEsol, and then, with r²SCAN, the best at each charge that the defect held. A relaxation stops, often at its first step in the second functional, once it is predicted to gain under 4 meV more in the first or 8 meV in the second, and that gain is counted. One that runs out of steps may have up to 50 meV left. The size correction (after Kumagai and Oba) uses a static permittivity of 9.5.", "Aligned by the mean electrostatic potential, HSE06's valence-band top lies 0.33 eV below r²SCAN's, and its conduction-band bottom 0.22 eV above r²SCAN's, whose gap is 1.86 eV with the supercell's settings. Unless it is said below, a deep level stays put while those edges move, so its depth changes by that edge's shift.", "With r²SCAN, VASP also relaxed the states that are stable or nearly so in a larger supercell, of 128 atoms whose images lie 16.0 Å apart, and corrected them likewise. That changed their energies by +0.03 eV at +2, +0.11 eV at +1, +0.06 eV at 0, +0.01 eV at −1 and +0.07 eV at −2. The results include those changes, while the structures, the relaxation that follows a capture and any other state's energy are the first cell's. Counting from the valence-band top, the first cell alone gave (+2/+1) at 1.15 eV; (+1/0) at 1.57 eV; (0/−1) at 2.19 eV.", "At a charge of −1, with one unpaired electron and 62% of the atoms' spin on three Zn, it has 4 Zn at 2.34 to 2.48 Å, where Se had 4 Zn at 2.45 Å, and lies 0.4 Å off the site, and one Zn atom has moved 1.1 Å off its site. At a charge of 0, it has 4 Zn at 2.36 to 2.65 Å, where Se had 4 Zn at 2.45 Å, and lies 0.3 Å off the site, and one Zn atom has moved 1.0 Å off its site. At a charge of +1, with one unpaired electron and 67% of the atoms' spin on three Zn, it has 4 Zn at 2.49 to 2.88 Å, where Se had 4 Zn at 2.45 Å. At a charge of +2, it has 3 Zn at 2.63 to 2.71 Å, where Se had 4 Zn at 2.45 Å (of which 1 Zn is now 4.03 Å away), and lies 1.0 Å off the site.", "At a charge of −2 it or the atoms near it can rearrange, but the best such structure that was found misses being stable by 0.31 eV where it comes nearest: it has 4 Zn at 2.26 to 2.41 Å, where Se had 4 Zn at 2.45 Å, and lies 0.6 Å off the site, and one Zn atom has moved 1.4 Å off its site.", "At a charge of +1 the defect can capture a hole from the valence-band top, which frees 1.23 eV. The atoms then move, by 10.2 amu^½ Å in mass-weighted distance, and give 0.55 eV to phonons, so the emission peaks at 0.69 eV. Of that relaxation, 0.11 eV is the correction for the cell's size, mostly for the ions' polarisation beyond it. The motion and its forces are only those within the cell. By the forces that set off that motion, the phonons' mean energy is 18 meV, and so the Huang–Rhys factor is 31. That makes the band 0.23 eV wide at half its height in the cold, and 0.40 eV at 300 K. The two states' parabolas cross 0.21 eV up, which is the classical barrier to capture without light. Any error in HSE06's gap passes into these energies. Stiff modes rule the phonons' mean energy, so the Huang–Rhys factor is a lower bound. In our tests in GaN, this method's emission peaks were 0.15 to 0.9 eV too low.", "With the Fermi level at the valence-band top, the formation energy is 11.46 eV at a charge of −3 and 14.93 eV at −4. By these runs those charges are never stable, and in a larger cell the defect may not keep them.", "Only the nearest neighbours are listed, so longer bonds may be left out. HSE06 often makes so wide a gap too narrow, by a few tenths of an eV or, in the widest, by over 2 eV, so levels may lie further from one edge or both than is given, and one just inside the true gap may be missed. The edges' error also passes into the formation energies of charged states, and of those with a shallow or localised carrier."]}, "run_times": {"this_property": ["Our DFT code, r²SCAN single point (2 atoms, 6×6×6 k-mesh): 4 s on 4 vCPUs (Intel Xeon).", "Our DFT code, HSE06 single point (2 atoms, 6×6×6 k-mesh): 4 s on 16 vCPUs (Intel Xeon).", "Our DFT code, r²SCAN single point with band energies (2 atoms, 7×7×7 k-mesh, bands at 4 k-points): 4 s on 4 vCPUs (Intel Xeon).", "Our DFT code, r²SCAN DFPT Γ-point phonons, permittivity and Born charges with their ground state (2 atoms, 7×7×7 k-mesh, 10×10×10 k-mesh for the density and further k-points of its own for the field's response): 21 s on 4 vCPUs (Intel Xeon).", "pydefect, finite-size charge corrections, 28 runs: 1 to 3 s each on 4 vCPUs, summing to 56 s.", "Its runs, timed or not, include those on the perfect crystal, and any on an element, but not those behind its hull of competing phases."]}}